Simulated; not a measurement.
{"formula": "Zr2Co3Ir", "space_group": "R-3m", "property": "surface energy and work function", "of": {"face": "(0 0 0 1)", "terminations": ["3 Co, with Zr at 1.52 Å beneath it as cut", "Zr, with Ir at 0.69 Å beneath it as cut"]}, "method": {"name": "r²SCAN on a slab", "program": "dft", "known_error": "In our r²SCAN tests on four faces of Fe and Ni, work functions were 0.25 to 1.0 eV too low, and Fe's mean surface energy matched measurement; other magnets' are untested."}, "notes": ["The slab was started in the crystal's magnetic order, and no other was tried at the face.", "The surface stress is rough: in our test on one face of a metal, it went from 0.8 to 1.9 N/m with the mesh and the thickness.", "The moments are sizes, for each element's outermost atoms, however deep those lie. Each is within a sphere whose radius is about 0.4 of its atom's shortest bond, so a change in that bond at the face changes the value by that alone.", "The cut breaks 44.6 Zr–Co (2.85 to 3.21 Å), 14.9 Co–Ir (2.61 Å) and 5.0 Zr–Zr (3.04 Å) bonds per nm², for the two new faces together.", "The slab's two sides differ, so its energy and stress are their means, and any pair of numbers is in the order of the terminations.", "The slab is bare and stoichiometric. A learned potential (PET-OMat) chose its cut and starting positions, from which r²SCAN relaxed it, with its middle held. A reconstruction may have been missed, and no other thickness was tried.", "The values leave out spin–orbit coupling.", "The remaining notes are on the crystal's structure and ground state.", "r²SCAN puts the magnetic metals Cr, Fe and Co too low in energy beside many of their compounds, so one that has been made can seem unstable, most of all where that element is among its competing phases.", "r²SCAN can give a metal moments that are too large, or that the real one lacks, and can choose the wrong order."], "structure": {"cell": {"a": 4.829, "c": 13.252}, "sites": [["Zr", "6c", 0, 0, 0.3851], ["Co", "9d", 0.5, 0, 0.5], ["Ir", "3a", 0, 0, 0]], "relaxed_in": "r²SCAN", "starting_structure": "a calculated one from the Alexandria database", "slab": {"atoms": 18, "thickness_A": 13.3, "surface_cell": {"a": 4.83, "b": 4.83, "gamma": 120.0}}}, "values": {"mean_surface_energy_J_per_m2": 2.46, "work_function_eV": [5.05, 3.93], "mean_tensile_surface_stress_averaged_over_directions_N_per_m": 2.4, "outer_atoms_move_out_from_slab_middle_A": [{"Co": -0.1}, {"Zr": -0.16}], "moment_within_spheres_of_topmost_atoms_μB": [{"Co": 1.68}, {"Co": 1.65}], "their_moment_within_spheres_in_the_crystal_μB": [{"Co": 1.66}, {"Co": 1.66}]}, "ground_state": {"method": "r²SCAN", "program": "dft", "energy_above_hull_meV_per_atom": 36, "magnetic_order": "ferromagnetic"}, "notes_on_the_results": {"notes": ["Another cut of this face gives 2.39 J/m², as the mean of its two sides."]}, "run_times": {"this_property": ["The learned potential PET-OMat, first guess at the structure, which DFT may not use (6 atoms): 6 s on 4 vCPUs (AMD EPYC).", "The learned potential PET-OMat, screening and relaxations of candidate slabs, 4 runs (at most 96 atoms): from 48 s (1 face) to 2.8 min (12 faces) on 16 vCPUs, summing to 5.2 min.", "r²SCAN relaxation in a fixed cell, 7 runs (spin-polarised, cell with vacuum): from 24 s (18 atoms, 64 k-points, 5 steps) to 6.0 min (36 atoms, 32 k-points, 6 steps) on 16 vCPUs, summing to 19 min.", "r²SCAN single point, 13 runs (spin-polarised): from 26 s (18 atoms, 144 k-points, cell with vacuum) to 10 min (36 atoms, 84 k-points, cell with vacuum) on 16 vCPUs, summing to 41 min.", "Together these used 17 vCPU-hours.", "These runs were for 7 cuts of its faces together."]}}